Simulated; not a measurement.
{"formula": "TaW3", "space_group": "Cmmm", "property": "orbital make-up of the electronic states", "method": {"name": "r²SCAN, with Löwdin's projections of the states", "program": "our DFT code", "known_error": "In our tests on 61 crystals, our DFT code and VASP agreed within 0.05 eV on a centre and 1 point on a share nine times in ten, but another choice of orbitals often changes a share by 10 to 60% of itself, and typically moves a centre by 0.1 eV, or by 0.3 for an early metal's d and 0.7 for a metal's p."}, "notes": ["Our DFT code projects the states on free atoms' orbitals, made orthogonal by Löwdin's method, and our own script averages over energy, so counts and shares are approximate.", "A shell's centre is the mean energy of the middle 80% of its filled states, over all its element's atoms, and its marks are the means around their 10% and 90% points. Its count includes its share of the bonds, so a formally empty shell has one too.", "Energies are from the Fermi level, and states are counted down to −17 eV. A shell may have gaps between its marks, so its centre is a mean and needn't be a level. Weight in a distant band can pull a mark far out, and the centre too.", "Densities of states are of both spins, and are converged to about 5%, except beside narrow peaks and in dips. Those at the Fermi level are averaged over about 0.1 eV, so beside a steep edge they take in its tail.", "The rest of the states lies in shells that aren't named, such as most elements' outer s, or in no orbital, as between the atoms. Most metals' empty p shells aren't projected on, so their neighbours' counts and shares take in part of that weight.", "These states are calculated without spin–orbit coupling, which would split Ta 5d and W 5d."], "caution": "The crystal's structure or ground state is in some doubt; see the notes after the results.", "structure": {"cell": {"a": 3.193, "b": 4.536, "c": 9.019}, "sites": [["Ta", "2a", 0, 0, 0], ["W", "2d", 0, 0, 0.5], ["W", "4l", 0, 0.5, 0.2553]], "relaxed_in": "r²SCAN", "starting_structure": "a calculated one from the Alexandria database"}, "values": {"filled_shells": {"Ta 5d": {"electrons_per_atom": 4.0, "centre_eV": -2.18, "lower_mark_eV": -4.5, "upper_mark_eV": -0.6}, "W 5d": {"electrons_per_atom": 4.9, "centre_eV": -2.78, "lower_mark_eV": -5.0, "upper_mark_eV": -1.0}}, "states_at_the_fermi_level_per_eV_per_atom": 0.37, "mean_states_per_eV_per_atom_in_ranges_from_the_fermi_level": {"−1.5 to 0 eV": 0.9, "−0.3 to 0 eV": 0.41, "0 to 0.3 eV": 0.33, "0 to 1.5 eV": 0.47}, "shares_at_the_fermi_level_percent": {"W 5d": 54, "Ta 5d": 22, "the rest": 23}, "states_at_the_fermi_level_per_eV_per_atom_of_its_element": {"Ta 5d": 0.33, "W 5d": 0.27}}, "ground_state": {"method": "r²SCAN", "program": "our DFT code", "energy_above_hull_meV_per_atom": 38, "magnetic_order": "none"}, "notes_on_the_results": {"notes": ["Within 1.5 eV of the Fermi level the density of states, per eV and atom and averaged over about 0.1 eV, is highest (1.43) at the lower end of that range. Within 1.5 eV of the Fermi level it is lowest (0.32) at +0.10 eV.", "The remaining notes are on the crystal's structure and ground state.", "Another structure of this formula, one from OQMD in space group Immm, lies 33 meV per atom below the crystal."]}, "run_times": {"this_property": ["Our DFT code, r²SCAN single point with density of states (4 atoms, 784 k-points, 5,000-point k-mesh for the density of states): 32 s on 4 vCPUs (AMD EPYC)."]}}